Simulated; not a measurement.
{"formula": "Ba2CoUO6", "space_group": "Fm-3m", "property": "surface energy and band edges", "of": {"face": "(3 1 1)", "termination": "O (out of BaO3), with half a plane of U at 0.63 Å, BaO2 (out of BaO3) at 1.27 Å and Co at 1.90 Å beneath it as cut"}, "method": {"name": "r²SCAN+U (U = 2.3 eV on Co and 1 eV on uranium) on a slab", "program": "dft"}, "notes": ["The cut isn't flat, but goes round some atoms.", "The cut breaks 24.0 Ba–O (2.95 to 2.99 Å), 6.9 Co–O (2.12 Å) and 1.7 U–O (2.08 Å) bonds per nm², for the two new faces together.", "In the slab, the orbitals that have a U started from the crystal's own filling. The free atoms were slightly shaken. The outer ions' other fillings weren't searched, and one may lie lower.", "The slab is bare and stoichiometric. A learned potential (PET-OMat) chose its cut and starting positions, from which r²SCAN+U relaxed it.", "The values leave out spin–orbit coupling.", "The remaining notes are on the crystal's structure and ground state.", "In our tests on oxides, the gap in r²SCAN with a U missed measured ones by 0.5 eV on average, and was about as often too wide as too narrow.", "With spin–orbit coupling a gap in r²SCAN+U is usually too narrow, so it needn't be nearer the real one than the gap without.", "r²SCAN+U can choose the wrong magnetic order, or give one to a crystal that really has none."], "caution": "Some of these results are doubtful; see the notes after them.", "values": {"surface_energy_J_per_m2": null, "ionisation_energy_eV": null, "electron_affinity_eV": null}, "structure": {"cell": {"a": 8.395}, "sites": [["Ba", "8c", 0.25, 0.25, 0.25], ["Co", "4a", 0, 0, 0], ["U", "4b", 0.5, 0.5, 0.5], ["O", "24e", 0.252, 0, 0]], "relaxed_in": "r²SCAN+U (U = 2.3 eV on Co and 1 eV on uranium)", "starting_structure": "a calculated one from the Materials Project", "slab": {"atoms": 100, "thickness_A": 12.7, "surface_cell": {"a": 10.28, "b": 11.86, "gamma": 106.8}}}, "ground_state": {"method": "r²SCAN+U", "program": "dft", "energy_above_hull_meV_per_atom": 0, "magnetic_order": "antiferromagnetic"}, "notes_on_the_results": {"notes": ["The slab, or the cell that it's set against, may not have kept the crystal's state of spins and orbitals. So its figures are unreliable, and none is given as a value."], "on_the_method": {"known_error": "None applies, since it gives no value."}}, "run_times": {"this_property": ["The learned potential PET-OMat, first guess at the structure, which DFT may not use (20 atoms): 6 s on 4 vCPUs (AMD EPYC).", "The learned potential PET-OMat, screening and relaxations of candidate slabs, 5 runs: from 14 s (at most 96 atoms) to 5.1 min (at most 96 atoms, 7 faces) on 16 vCPUs, summing to 13 min.", "r²SCAN+U relaxation in a fixed cell, with its SCF unconverged (100 atoms, 4 k-points, spin-polarised, cell with vacuum, 3 steps): 1.8 h on 32 vCPUs (Intel Xeon).", "r²SCAN+U relaxation in a fixed cell (100 atoms, 4 k-points, spin-polarised, cell with vacuum, 7 steps): 2.7 h on 32 vCPUs (Intel Xeon).", "r²SCAN+U relaxation in a fixed cell, 7 runs (spin-polarised): from 2.7 min (20 atoms, 60 k-points, 4 steps) to 2.3 h (60 atoms, 6 k-points, cell with vacuum, 25 steps) on 16 vCPUs, summing to 5.1 h.", "r²SCAN+U single point, 2 runs (20 atoms, 40 k-points, spin-polarised): 53 to 69 s each on 4 vCPUs (AMD EPYC).", "r²SCAN+U single point, 2 runs (100 atoms, spin-polarised, cell with vacuum): 8.7 min (8 k-points) and 9.6 min (4 k-points) on 32 vCPUs.", "r²SCAN+U single point, 6 runs (spin-polarised): from 25 s (20 atoms, 60 k-points) to 9.2 min (60 atoms, 8 k-points, cell with vacuum) on 16 vCPUs, summing to 21 min.", "r²SCAN+U single point with band energies, 2 runs (spin-polarised, cell with vacuum): 7.8 min (60 atoms, 12 k-points, bands at 29 k-points) and 27 min (100 atoms, 8 k-points, bands at 22 k-points) on 32 vCPUs (Intel Xeon).", "r²SCAN+U single point with band energies (20 atoms, 24 k-points, bands at 1 k-point, spin-polarised): 39 s on 4 vCPUs (AMD EPYC).", "HSE06 single point with band energies (20 atoms, 24 k-points, bands at 4 k-points, spin-polarised): 9.3 min on 16 vCPUs (Intel Xeon).", "HSE06 single point, with its SCF unconverged (60 atoms, 6 k-points, spin-polarised, cell with vacuum): 13 min on 16 vCPUs (AMD EPYC).", "HSE06 single point, unfinished (60 atoms, 6 k-points, spin-polarised, cell with vacuum): 20 h on 16 vCPUs (AMD EPYC).", "HSE06 single point (40 atoms, 6 k-points, spin-polarised, cell with vacuum): 91 min on 16 vCPUs (AMD EPYC).", "Together these used 614 vCPU-hours.", "These runs were for 3 cuts of its faces together."]}}